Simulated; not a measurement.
{"material": "amorphous SiO₂/largely crystalline HfO₂ with an oxide layer of 50% Sc and 50% Te", "family": "dipole layers between amorphous silica and largely crystalline hafnia", "design": {"dopant": "Sc", "codopant": "Te", "share": 50}, "added_cations_1e14_per_cm2": {"Sc": 3.63, "Te": 3.63}, "method": "Learned potentials made this structure. NEP89 quenched the two films, and PET-MAD relaxed them, and then, with every mass set to 25 u, melted the middle of the stack at 5000 K, held it at 3200 K for 4.5 ps, cooled it to 1400 K in 9 ps and then to 100 K, and relaxed it. r²SCAN at 500 eV (PAW, Γ point, dipole correction) then relaxed it for up to 12 steps, towards 0.12 eV/Å. Atoms tagged 0 stayed where the potentials put them, and those tagged 2 moved as one body. The undoped stacks' and crystalline oxides' values were calculated beforehand in the DFT code, with the same PAW files. A threshold shift is the vacuum step of a blank, which is the same stack with a layer of HfO₂, less this stack's.", "check_against_measurements": "This method missed its check: for six elements, differences between mean shifts were 0.32 V off, where 0.25 was allowed and predicting no change gives 0.44. That supports a large change's direction, and not its size. The other quantities are unchecked. Measured with Sc alone, in other stacks: −0.05 V for a whole film of its oxide, with fixed charge taken out (Adachi et al., ECS Transactions 11(4), 157, 2007). No measured shift was compared for Te.", "limits": "There is no silicon channel, gate metal or fixed charge, and the layer was put at the interface by hand. The potentials have no explicit long-range electrostatics. PET-MAD's energies favour large dipoles more than r²SCAN's do, so it probably exaggerates differences between layers. The slab's free faces can set its gap. The melt's height is fixed by an assumed volume for each oxide, which the added thickness mostly repeats.", "note": "This is one small glass. Its step scatters from glass to glass by 0.6 to 1.2 V, depending on the layer, so only the mean of many is a prediction. A state's shares are as the DFT code divides it among the atoms, and another division would give other shares.", "zero_of_the_shifts": "The blank only adds HfO₂ to HfO₂, which should shift nothing, yet its vacuum step lies 0.26 ± 0.05 V from that of the stack with no layer, for an unknown cause. So the zero of these shifts is unsure by about that much, and those from the blank were mostly more negative than the measured ones.", "threshold_shift_of_all_cells_V": {"mean": -0.511, "standard_error": 0.065, "cells": 126, "mean_from_the_stack_with_no_layer": -0.248}, "left_out_of_the_mean_because": "the gap was under 0.2 eV", "r2SCAN": {"vacuum_step_hafnia_less_silica_eV": -0.577, "slab_gap_eV": 0.02, "highest_filled_state_shares": {"O": 0.96, "Si": 0.0, "Hf": 0.04, "Sc": 0.0, "Te": 0.0}, "lowest_empty_state_shares": {"O": 0.42, "Si": 0.0, "Hf": 0.01, "Sc": 0.0, "Te": 0.57}, "threshold_shift_V": -1.016, "largest_force_left_eV_per_angstrom": 0.089, "dopants": {"Sc": {"effective_coordination_number": 4.93, "oxygen_bond_angstrom": 2.076, "share_of_its_oxygens_on_Si": 0.38, "share_of_its_oxygens_on_Hf": 0.76}, "Te": {"effective_coordination_number": 2.76, "oxygen_bond_angstrom": 1.896, "share_of_its_oxygens_on_Si": 0.3, "share_of_its_oxygens_on_Hf": 0.3}}, "Si_O_Si_bridges": 41, "oxygens_on_one_Si": 15, "O_O_bonds": 0}, "structure_from_the_learned_potentials": {"cell_angstrom": [10.5, 10.5, 29.0], "elements": "O O O Si O Si O Si O O O Si Si O Si O Si O O Si O O O Si Si O O O Si Si O Si O Si O Si O Si O Si O O Si O Si O O O O Si O O O O O O O O O O Si O Si O Si O O O O O Si O O O O O Hf O Hf Hf Hf Hf O O O O Hf O O Hf O O Hf O O Hf O O Hf O O O Hf O O O O Hf O Hf Hf O O O Hf O Hf O Hf O Hf O O Hf O O O O O O O O O O Hf Hf O Hf O Hf O O Hf O O O Sc O O O Sc Te O Te Sc O O O Te Te O Sc O O O O", "tags": "0001011001011100000101101101110001101010100110110100101011000011010100011111211122112121222222122211211121212212221112121112222121121121221221121111111111111111111111", "positions_angstrom": [[5.747, 2.725, 7.463], [1.735, 3.892, 5.494], [0.318, 4.396, 7.64], [6.441, 2.898, 8.925], [6.294, 5.914, 7.323], [8.464, 1.396, 10.636], [9.502, 5.251, 10.079], [0.259, 4.372, 6.013], [9.318, 0.576, 5.232], [0.284, 9.883, 12.008], [5.131, 6.697, 5.227], [6.386, 2.195, 13.998], [0.382, 5.038, 9.144], [7.787, 7.822, 17.991], [8.843, 1.992, 5.892], [10.344, 5.91, 5.61], [7.461, 5.685, 8.425], [9.013, 8.357, 5.872], [1.593, 8.544, 7.596], [6.809, 7.98, 10.348], [6.5, 4.325, 5.272], [5.503, 8.782, 9.752], [8.443, 0.145, 11.635], [5.953, 2.95, 5.874], [1.366, 8.041, 9.153], [2.228, 5.379, 13.43], [3.918, 0.04, 8.459], [10.241, 4.348, 12.729], [9.943, 4.043, 11.164], [4.154, 8.904, 8.856], [9.634, 3.344, 5.403], [9.035, 6.769, 6.074], [1.346, 0.962, 8.265], [0.788, 0.334, 13.178], [6.732, 0.688, 14.333], [6.416, 5.857, 5.693], [0.132, 8.611, 9.997], [2.049, 9.017, 6.114], [7.162, 1.62, 9.627], [10.226, 0.905, 8.296], [6.912, 6.494, 9.695], [4.352, 7.884, 7.566], [3.193, 3.701, 6.222], [1.257, 6.394, 9.104], [6.565, 4.406, 17.578], [0.735, 9.336, 5.256], [2.866, 8.417, 9.74], [10.209, 0.604, 14.383], [9.304, 1.963, 7.462], [7.736, 7.625, 13.089], [8.743, 6.346, 7.647], [9.842, 10.011, 7.569], [2.246, 2.241, 15.15], [4.4, 3.028, 5.309], [8.175, 8.77, 10.098], [3.531, 5.275, 6.703], [5.176, 3.309, 9.94], [3.471, 3.59, 12.218], [7.236, 1.981, 5.557], [2.794, 10.474, 6.221], [9.833, 9.723, 5.969], [7.792, 6.409, 5.119], [9.462, 9.216, 11.158], [9.106, 8.118, 12.382], [3.943, 6.858, 6.329], [9.795, 0.99, 9.8], [7.516, 4.09, 8.742], [7.998, 6.238, 13.901], [2.828, 7.73, 5.516], [3.059, 2.506, 7.344], [2.815, 0.906, 7.574], [6.555, 7.651, 11.948], [9.771, 5.962, 16.018], [4.939, 4.599, 17.179], [2.026, 9.914, 13.898], [0.14, 0.125, 19.053], [0.527, 5.654, 23.451], [2.262, 3.064, 20.244], [7.311, 1.841, 19.619], [1.426, 3.48, 13.748], [2.278, 8.319, 22.346], [7.526, 5.655, 23.451], [5.108, 2.744, 14.814], [2.155, 8.251, 20.163], [7.528, 6.907, 21.867], [2.475, 0.596, 19.748], [9.276, 8.318, 22.349], [7.849, 10.44, 19.071], [7.525, 4.183, 22.063], [5.774, 3.067, 22.353], [0.526, 9.434, 22.063], [9.275, 4.507, 23.878], [7.528, 0.403, 23.457], [7.524, 1.656, 21.875], [8.827, 2.874, 11.196], [0.527, 0.402, 23.457], [5.781, 9.756, 23.878], [2.276, 4.505, 23.88], [0.63, 6.967, 19.67], [2.73, 7.692, 15.639], [7.529, 9.436, 22.06], [5.944, 2.254, 12.346], [3.779, 3.092, 16.204], [7.662, 3.138, 14.101], [5.771, 1.699, 23.829], [6.396, 9.819, 16.713], [2.275, 6.947, 23.818], [0.481, 1.474, 16.228], [5.776, 6.95, 23.821], [4.025, 5.655, 23.449], [0.618, 1.925, 19.728], [4.023, 4.182, 22.061], [9.274, 9.754, 23.881], [9.278, 1.697, 23.829], [0.523, 4.895, 17.232], [5.497, 0.593, 19.632], [2.054, 9.6, 18.552], [2.274, 1.695, 23.832], [7.95, 7.119, 16.003], [5.774, 4.509, 23.875], [9.296, 9.465, 18.009], [5.728, 2.996, 20.289], [9.191, 8.704, 16.077], [2.274, 3.064, 22.356], [0.526, 6.906, 21.866], [4.027, 6.907, 21.866], [2.279, 9.753, 23.876], [9.198, 0.664, 16.763], [9.279, 6.948, 23.823], [7.42, 5.065, 16.35], [0.047, 3.51, 15.262], [0.526, 1.655, 21.874], [0.479, 8.274, 18.142], [4.02, 9.034, 17.739], [9.274, 3.067, 22.355], [3.999, 1.966, 19.738], [4.023, 1.656, 21.874], [5.779, 8.319, 22.347], [9.315, 7.938, 20.187], [4.029, 0.402, 23.456], [4.031, 9.435, 22.062], [9.222, 2.576, 20.166], [7.57, 6.845, 19.763], [0.526, 4.182, 22.064], [1.316, 1.782, 12.666], [1.969, 6.046, 18.224], [6.054, 9.479, 18.761], [6.779, 5.298, 18.914], [10.019, 5.462, 18.865], [7.319, 8.503, 14.404], [3.541, 6.195, 16.962], [1.783, 8.008, 14.05], [2.486, 4.718, 16.122], [4.841, 9.077, 15.944], [8.855, 4.529, 14.607], [6.036, 8.041, 20.141], [3.301, 7.747, 12.904], [5.437, 7.282, 16.214], [4.381, 2.235, 11.323], [3.773, 5.848, 12.4], [6.997, 2.875, 17.906], [8.316, 10.308, 15.088], [0.594, 2.851, 17.815], [1.637, 0.053, 16.812], [3.84, 2.016, 17.764], [0.847, 3.858, 10.244]]}, "structure_after_r2SCAN": {"cell_angstrom": [10.5, 10.5, 29.0], "elements": "O O O Si O Si O Si O O O Si Si O Si O Si O O Si O O O Si Si O O O Si Si O Si O Si O Si O Si O Si O O Si O Si O O O O Si O O O O O O O O O O Si O Si O Si O O O O O Si O O O O O Hf O Hf Hf Hf Hf O O O O Hf O O Hf O O Hf O O Hf O O Hf O O O Hf O O O O Hf O Hf Hf O O O Hf O Hf O Hf O Hf O O Hf O O O O O O O O O O Hf Hf O Hf O Hf O O Hf O O O Sc O O O Sc Te O Te Sc O O O Te Te O Sc O O O O", "tags": "0001011001011100000101101101110001101010100110110100101011000011010100011111211122112121222222122211211121212212221112121112222121121121221221121111111111111111111111", "positions_angstrom": [[5.747, 2.725, 7.463], [1.735, 3.892, 5.494], [0.318, 4.396, 7.64], [6.416, 2.924, 8.925], [6.294, 5.914, 7.323], [8.444, 1.45, 10.644], [9.535, 5.289, 10.026], [0.259, 4.372, 6.013], [9.318, 0.576, 5.232], [0.374, 10.195, 11.862], [5.131, 6.697, 5.227], [6.629, 2.519, 13.855], [0.416, 5.075, 9.11], [8.186, 8.184, 17.769], [8.843, 1.992, 5.892], [10.344, 5.91, 5.61], [7.461, 5.685, 8.425], [9.013, 8.357, 5.872], [1.593, 8.544, 7.596], [6.933, 8.109, 10.259], [6.5, 4.325, 5.272], [5.575, 8.839, 9.685], [8.434, 0.231, 11.679], [5.953, 2.95, 5.874], [1.421, 8.062, 9.145], [2.254, 5.784, 13.175], [3.918, 0.04, 8.459], [10.364, 4.508, 12.623], [10.004, 4.099, 11.106], [4.204, 8.925, 8.832], [9.634, 3.344, 5.403], [9.035, 6.769, 6.074], [1.346, 0.962, 8.265], [0.954, 0.67, 12.971], [6.864, 1.004, 14.246], [6.416, 5.857, 5.693], [0.237, 8.707, 9.974], [2.049, 9.017, 6.114], [7.136, 1.663, 9.652], [10.226, 0.905, 8.296], [6.994, 6.585, 9.673], [4.352, 7.884, 7.566], [3.193, 3.701, 6.222], [1.305, 6.421, 9.1], [6.889, 4.77, 17.392], [0.735, 9.336, 5.256], [2.938, 8.39, 9.736], [10.441, 1.011, 14.196], [9.304, 1.963, 7.462], [7.931, 7.872, 12.968], [8.743, 6.346, 7.647], [9.842, 10.011, 7.569], [2.523, 2.591, 14.926], [4.4, 3.028, 5.309], [8.269, 8.942, 9.985], [3.531, 5.275, 6.703], [5.134, 3.375, 9.882], [3.606, 3.945, 12.185], [7.236, 1.981, 5.557], [2.794, 10.474, 6.221], [9.833, 9.723, 5.969], [7.792, 6.409, 5.119], [9.57, 9.413, 11.054], [9.312, 8.269, 12.234], [3.943, 6.858, 6.329], [9.736, 0.917, 9.789], [7.516, 4.09, 8.742], [8.183, 6.499, 13.78], [2.828, 7.73, 5.516], [3.059, 2.506, 7.344], [2.815, 0.906, 7.574], [6.71, 7.866, 11.875], [10.112, 6.335, 15.773], [5.258, 4.939, 16.988], [2.213, 10.266, 13.676], [0.56, 0.55, 18.739], [0.969, 6.051, 23.198], [2.706, 3.467, 19.996], [7.748, 2.214, 19.391], [1.639, 3.769, 13.563], [2.72, 8.716, 22.093], [7.968, 6.052, 23.198], [5.374, 3.204, 14.594], [2.579, 8.634, 19.896], [7.97, 7.304, 21.614], [2.878, 0.988, 19.522], [9.718, 8.715, 22.096], [8.267, 10.804, 18.865], [7.967, 4.58, 21.81], [6.216, 3.464, 22.1], [0.968, 9.83, 21.81], [9.717, 4.904, 23.625], [7.97, 0.8, 23.204], [7.966, 2.054, 21.622], [8.917, 2.913, 11.146], [0.969, 0.799, 23.204], [6.223, 10.152, 23.625], [2.718, 4.902, 23.627], [1.047, 7.355, 19.419], [3.017, 8.092, 15.452], [7.971, 9.833, 21.806], [6.122, 2.551, 12.224], [4.057, 3.46, 15.991], [7.962, 3.372, 13.934], [6.213, 2.096, 23.576], [6.834, 10.114, 16.492], [2.717, 7.344, 23.565], [0.779, 1.821, 16.076], [6.218, 7.347, 23.568], [4.467, 6.052, 23.196], [1.063, 2.313, 19.502], [4.465, 4.579, 21.808], [9.716, 10.151, 23.628], [9.72, 2.094, 23.576], [0.852, 5.264, 17.008], [5.921, 0.98, 19.397], [2.459, 10.003, 18.301], [2.716, 2.092, 23.578], [8.332, 7.475, 15.823], [6.216, 4.906, 23.622], [9.696, 9.824, 17.792], [6.156, 3.38, 20.043], [9.563, 9.083, 15.828], [2.716, 3.462, 22.102], [0.968, 7.303, 21.612], [4.469, 7.304, 21.612], [2.721, 10.15, 23.623], [9.493, 1.026, 16.561], [9.721, 7.345, 23.57], [7.754, 5.416, 16.166], [0.32, 3.852, 15.134], [0.968, 2.052, 21.62], [0.902, 8.655, 17.892], [4.432, 9.467, 17.5], [9.716, 3.464, 22.101], [4.43, 2.345, 19.484], [4.465, 2.053, 21.62], [6.221, 8.716, 22.093], [9.749, 8.353, 19.932], [4.471, 0.799, 23.203], [4.473, 9.832, 21.809], [9.658, 2.972, 19.925], [8.019, 7.194, 19.528], [0.968, 4.579, 21.81], [1.544, 2.085, 12.439], [2.325, 6.371, 17.991], [6.476, 9.852, 18.555], [7.117, 5.688, 18.704], [10.334, 5.898, 18.611], [7.594, 8.826, 14.246], [3.895, 6.542, 16.747], [1.883, 8.432, 14.041], [2.816, 5.12, 15.819], [5.253, 9.445, 15.732], [9.079, 4.818, 14.504], [6.496, 8.416, 19.918], [3.344, 8.081, 12.734], [5.716, 7.624, 16.001], [4.449, 2.466, 11.414], [3.694, 6.295, 12.124], [7.382, 3.251, 17.682], [8.556, 10.686, 14.922], [1.02, 3.243, 17.604], [1.975, 0.38, 16.525], [4.2, 2.347, 17.51], [0.908, 3.908, 10.196]]}, "run_times": ["melt and quench of 2 cells with the learned potential PET-MAD, 64 runs (166 atoms): 2,055 to 4,814 s each on 4 vCPUs (AMD EPYC, Intel Xeon).", "r²SCAN relaxation, 128 runs (166 atoms): 116 to 928 s each on 16 vCPUs (AMD EPYC, Intel Xeon).", "HSE06 single point, 4 runs (166 atoms): 445 to 542 s each on 16 vCPUs (AMD EPYC)."]}